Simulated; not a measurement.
{"layers_of": "CuCp", "formula": "CuC5H5", "series": "Only the coverage changes.", "abbreviations": {"Cp": "cyclopentadienyl, C5H5"}, "face": "η₂-CuAl(001)", "about": "Part of a network of reactions for the thermal atomic layer deposition of CuAl on itself. The slab was cut from the crystal at rev-vdW-DF2's lattice (a = 12.064, b = 4.085, c = 6.914 Å), and is 11.3 Å thick, with its lowest 70% of atoms held and Al and Cu outermost. That cell is monoclinic, with β = 124.9°. In rev-vdW-DF2 it had the lowest surface energy of 43 endings of 6 low-index faces that aren't polar, each in its smallest cell, at chemical potentials midway between those of the film's equilibria with its two neighbouring solids. In rev-vdW-DF2's tests of this slab with Cl, CO and an adatom, a finer k-mesh than the energies' moved an energy of adsorption by up to 0.02 eV (1.6%), a wider cell (where the site was the same) by 0.01 eV (1.1%), and more held layers by 0.05 eV (3.6%), where the percentages are of those energies' mean size. The film is taken to be this form of the crystal, though it may grow in another, or be amorphous.", "method": "Plane-wave PAW DFT in our DFT code. rev-vdW-DF2 made the structures and vibrations, from starts that learned potentials proposed, and r²SCAN+rVV10, optB88-vdW and RPBE are single points on those structures. optB88-vdW is close kin to rev-vdW-DF2, so their agreement shows little. RPBE has no dispersion, so it binds large fragments too weakly, to the slab and to each other. A star marks what is adsorbed. Energies are electronic, with no zero-point energy unless they say so. PET-MAD ran with D3 dispersion. The slab is Al72Cu66, with its lowest 96 atoms held, in a cell of 1.48 nm² by 30 Å, with a dipole correction. Its k-mesh is 2×2 shifted for structures and 3×3 shifted for energies, which are extrapolated from a Gaussian smearing of 0.2 eV. Each energy had a search for lower electronic states. rev-vdW-DF2's also tested for a magnet, and the other methods have spin only where it found one. Each layer is the lowest that was found with every copy whole and touching the slab, and with no atom of the slab over about 1.8 Å from its site. It has to repeat with the cell, so an order that doesn't fit is missed. Copies may not come within bonding distance, of about 1.25 single bonds, except by metal, Si or B atoms, or as bare P. Nothing here tests a layer against breaking up, or against a compound of the film. The cell holds only a few copies, and some counts can't pack evenly in it. So where the binding jumps, and by how much, depends on the cell as well as on the ligand. ", "known_errors": ["Against 9 binding energies of H, O and small molecules on Ru, Rh and Ir, derived from measurements, the mean absolute error was 0.33 eV (29% of the mean size) in rev-vdW-DF2, 0.49 (43%) in r²SCAN+rVV10, 0.33 (29%) in optB88-vdW and 0.29 (25%) in RPBE. In rev-vdW-DF2, all of them were too strong. RPBE's error is mostly that of NH₃ and two alkanes, which it binds too weakly or not at all. In rev-vdW-DF2, 7 differences between them of over 0.2 eV (0.61 on average) were 25% off, and 100% had the right sign. So rev-vdW-DF2 missed our pass mark (0.2 eV and 25%, with differences under 50% off and 85% right in sign). Trends between faces are barely tested. No measured case had a halogen, a precursor or a large ligand, or was on Mo or a compound.", "Against the 7 densest layers seen in vacuum on Ru and Rh, the mean absolute error was 0.10 of a layer (17% of the mean size) in rev-vdW-DF2, 0.14 (23%) in r²SCAN+rVV10, 0.10 (17%) in optB88-vdW and 0.08 (14%) in RPBE. Ours end where one more molecule binds by under 30 kT, partly at assumed temperatures, and Cl's and Br's were 56% and 31% too dense in rev-vdW-DF2, though slow sticking may limit the measured ones. Against 2 measured falls of binding with coverage on Ru, the mean absolute error was 0.18 eV (41% of the mean size) in rev-vdW-DF2, 0.15 (34%) in r²SCAN+rVV10, 0.18 (40%) in optB88-vdW and 0.07 (16%) in RPBE. So rev-vdW-DF2 met our pass mark (20% in the layers, and 0.2 eV and 50% in the falls). No measured case was of a large ligand, or on Mo or a compound.", "For 42 random fragments and faces, a search twice as long from another seed differed by 0.010 eV a copy on average over 216 counts (4% of their mean change with coverage), and 0.24 at worst, where no atom of the slab had moved by over 0.8 Å. Where one had, it was 0.037 eV a copy on average over 69 counts (11% of their mean change with coverage), and 0.23 at worst.", "In 54 random cases with no spin in the narrower cells, VASP's r²SCAN+rVV10 gave the changes in a copy's mean energy with coverage within 0.011 eV of this program's on average (2.4% of their mean size), and 0.05 eV at worst."], "search": "At each count the learned potential PET-MAD began 48 to 96 relaxations, of ordered and random arrangements and of changes to the lowest. Another learned potential also ranked the lowest, with short anneals. DFT relaxed up to 5 of each count, and a lower one may exist.", "reaction": "Cu(solid) + 5 CH4(g) → Cu(Cp)* + 7.5 H2(g)", "how_to_read": "A further copy's energy is the mean for those added since the row before. Structures have z from the clean slab's highest atom, and leave out H. Distances between copies leave out H.", "clean_face_in_rev-vdW-DF2": {"sides_Å": [[12.74, 0.0], [-3.93, 11.61]], "repeats_of_its_smallest_cell": 6, "work_function_eV": 4.1, "highest_atoms_Å": "Cu 5.43 1.84 -1.24; Cu 4.12 5.71 -1.24; Cu 11.80 1.84 -1.24; Cu 2.81 9.58 -1.24; Cu 10.49 5.71 -1.24; Cu 9.18 9.58 -1.24; Cu 1.22 0.41 -1.15; Cu -0.09 4.28 -1.15; Cu 7.58 0.41 -1.15; Cu -1.40 8.15 -1.15; Cu 6.27 4.28 -1.15; Cu 4.96 8.15 -1.15; Al 1.36 11.24 -0.17; Al 3.98 3.50 -0.17; Al 7.73 11.24 -0.17; Al 2.67 7.37 -0.17; Al 10.35 3.51 -0.17; Al 9.05 7.38 -0.16; Cu 3.32 1.12 -0.03; Cu 2.01 4.99 -0.03; Cu 9.69 1.12 -0.03; Cu 0.70 8.86 -0.03; Cu 8.38 5.00 -0.03; Cu 7.07 8.86 -0.03; Al -1.30 10.34 0.00; Al 1.32 2.60 0.00; Al 5.07 10.34 0.00; Al 0.01 6.47 0.00; Al 7.69 2.60 0.00; Al 6.38 6.47 0.00"}, "layers": [{"copies": 1, "per_nm²": 0.7, "each_further_copy_eV": {"rev-vdW-DF2": 5.29, "r²SCAN+rVV10": 5.9, "optB88-vdW": 5.25, "RPBE": 6.41, "range": "1.16 eV, 20% of their mean size (0.65 eV without RPBE)", "signs": "agree"}, "in_rev-vdW-DF2": {"copies_by_their_bonds": {"Cu to 3 Al and 2 Cu": 1}, "bonds_to_the_slab_Å": {"Cu–Al": "2.55 to 2.77", "Cu–Cu": "2.54"}, "mean_bader_charge_e": -0.55, "work_function_eV": 3.88, "largest_move_of_a_slab_atom_Å": 0.18, "structure_Å": "Cu 0.01 4.32 1.33; C 0.27 5.18 3.42; C 0.76 3.84 3.43; C -0.31 2.98 3.06; C -1.47 3.78 2.84; C -1.10 5.15 3.06"}}, {"copies": 2, "per_nm²": 1.4, "each_further_copy_eV": {"rev-vdW-DF2": 5.13, "r²SCAN+rVV10": 6.03, "optB88-vdW": 4.96, "RPBE": 6.6, "range": "1.64 eV, 29% of their mean size (1.07 eV without RPBE)", "signs": "agree"}, "mean_of_all_copies_eV": {"rev-vdW-DF2": 5.21, "r²SCAN+rVV10": 5.97, "optB88-vdW": 5.11, "RPBE": 6.51}, "in_rev-vdW-DF2": {"copies_by_their_bonds": {"C to 1 Al; Cu to 3 Al and 2 Cu": 2}, "bonds_to_the_slab_Å": {"Cu–Al": "2.46 to 2.57", "Cu–Cu": "2.51 to 2.60", "C–Al": "2.22 to 2.26"}, "to_the_nearest_other_copy_Å": "2.53", "contacts_of_bonding_length_between_copies": {"Cu–Cu": 1}, "mean_bader_charge_e": -0.99, "work_function_eV": 4.0, "largest_move_of_a_slab_atom_Å": 0.36, "structure_Å": "Cu 9.39 9.48 1.12; C 11.84 6.64 2.33; C 12.60 7.79 2.78; C 11.73 8.84 3.03; C 10.38 8.37 2.81; C 10.45 7.02 2.43; Cu 1.25 0.30 1.31; C 2.48 2.24 3.53; C 1.79 3.31 2.96; C 0.52 2.82 2.48; C 0.42 1.43 2.91; C 1.65 1.09 3.52"}}, {"copies": 3, "per_nm²": 2.0, "each_further_copy_eV": {"rev-vdW-DF2": 5.4, "r²SCAN+rVV10": 5.8, "optB88-vdW": 5.42, "RPBE": 6.4, "range": "1.00 eV, 17% of their mean size (0.40 eV without RPBE)", "signs": "agree"}, "mean_of_all_copies_eV": {"rev-vdW-DF2": 5.27, "r²SCAN+rVV10": 5.91, "optB88-vdW": 5.21, "RPBE": 6.47}, "in_rev-vdW-DF2": {"copies_by_their_bonds": {"Cu to 3 Al and 2 Cu": 3}, "bonds_to_the_slab_Å": {"Cu–Al": "2.54 to 2.81", "Cu–Cu": "2.52 to 2.56"}, "to_the_nearest_other_copy_Å": "4.06 to 4.18", "mean_bader_charge_e": -0.56, "work_function_eV": 3.84, "largest_move_of_a_slab_atom_Å": 0.17, "structure_Å": "Cu 6.41 4.31 1.35; C 5.88 5.45 3.21; C 7.11 4.79 3.49; C 6.89 3.39 3.36; C 5.52 3.18 3.03; C 4.89 4.46 2.94; Cu 0.05 4.31 1.34; C 0.67 3.77 3.48; C -0.47 3.02 3.07; C -1.53 3.94 2.82; C -1.03 5.26 3.05; C 0.32 5.15 3.47; Cu 2.81 9.60 1.24; C 2.06 10.45 3.21; C 1.81 9.05 3.25; C 3.06 8.37 3.12; C 4.09 9.36 3.01; C 3.47 10.65 3.07"}}, {"copies": 4, "per_nm²": 2.7, "each_further_copy_eV": {"rev-vdW-DF2": 5.23, "r²SCAN+rVV10": 6.18, "optB88-vdW": 5.01, "RPBE": 6.96, "range": "1.95 eV, 33% of their mean size (1.17 eV without RPBE)", "signs": "agree"}, "mean_of_all_copies_eV": {"rev-vdW-DF2": 5.26, "r²SCAN+rVV10": 5.98, "optB88-vdW": 5.16, "RPBE": 6.59}, "in_rev-vdW-DF2": {"copies_by_their_bonds": {"C to 1 Al; Cu to 3 Al and 2 Cu": 3, "Cu to 3 Al and 2 Cu": 1}, "bonds_to_the_slab_Å": {"Cu–Al": "2.45 to 2.79", "Cu–Cu": "2.47 to 2.62", "C–Al": "2.21 to 2.28"}, "to_the_nearest_other_copy_Å": "2.53 to 3.82", "contacts_of_bonding_length_between_copies": {"Cu–Cu": 1}, "mean_bader_charge_e": -0.82, "work_function_eV": 3.97, "largest_move_of_a_slab_atom_Å": 0.36, "structure_Å": "Cu 9.42 9.42 1.08; C 11.88 6.66 2.34; C 12.63 7.83 2.78; C 11.75 8.86 3.04; C 10.41 8.38 2.82; C 10.49 7.02 2.45; Cu 1.23 0.25 1.30; C 2.29 1.93 3.63; C 1.73 3.07 3.06; C 0.47 2.72 2.49; C 0.21 1.33 2.84; C 1.36 0.86 3.52; Cu 7.70 0.39 1.32; C 8.23 -0.16 3.46; C 7.05 -0.84 3.06; C 6.04 0.13 2.77; C 6.62 1.43 2.99; C 7.97 1.24 3.42; Cu 3.91 5.79 1.18; C 6.25 6.56 2.58; C 4.87 7.00 2.72; C 4.13 5.94 3.30; C 5.04 4.86 3.55; C 6.31 5.24 3.15"}}, {"copies": 5, "per_nm²": 3.4, "each_further_copy_eV": {"rev-vdW-DF2": 6.03, "r²SCAN+rVV10": 6.54, "optB88-vdW": 5.93, "RPBE": 7.88, "range": "1.95 eV, 30% of their mean size (0.61 eV without RPBE)", "signs": "agree"}, "mean_of_all_copies_eV": {"rev-vdW-DF2": 5.42, "r²SCAN+rVV10": 6.09, "optB88-vdW": 5.31, "RPBE": 6.85}, "in_rev-vdW-DF2": {"copies_by_their_bonds": {"C to 1 Al; Cu to 3 Al and 2 Cu": 3, "Cu to 3 Al and 2 Cu": 1, "Cu to 2 Al and 2 Cu": 1}, "bonds_to_the_slab_Å": {"Cu–Al": "2.43 to 2.80", "Cu–Cu": "2.44 to 2.78", "C–Al": "2.23 to 2.27"}, "to_the_nearest_other_copy_Å": "2.46 to 3.39", "contacts_of_bonding_length_between_copies": {"Cu–Cu": 1}, "mean_bader_charge_e": -0.74, "work_function_eV": 4.04, "largest_move_of_a_slab_atom_Å": 0.39, "structure_Å": "Cu 10.70 5.68 1.17; C 9.25 7.74 2.45; C 8.43 6.69 3.00; C 9.25 5.67 3.48; C 10.61 6.07 3.30; C 10.62 7.34 2.68; Cu 4.33 5.66 1.14; C 3.14 7.94 2.35; C 2.18 7.16 3.08; C 2.81 6.04 3.61; C 4.21 6.11 3.30; C 4.43 7.30 2.55; Cu 5.47 1.78 1.21; C 5.10 1.16 3.33; C 6.43 0.81 2.96; C 7.14 2.03 2.68; C 6.24 3.12 2.87; C 4.98 2.59 3.26; Cu 0.03 4.36 1.30; C 0.42 2.06 2.25; C 1.58 1.79 3.06; C 1.59 2.67 4.14; C 0.42 3.47 4.08; C -0.33 3.12 2.94; Cu 6.42 10.87 1.84; C 7.03 11.91 3.82; C 5.65 11.63 3.93; C 5.47 10.22 3.81; C 6.75 9.63 3.64; C 7.72 10.68 3.63"}}, {"copies": 6, "per_nm²": 4.1, "each_further_copy_eV": {"rev-vdW-DF2": 6.26, "r²SCAN+rVV10": 6.94, "optB88-vdW": 6.11, "RPBE": 8.01, "range": "1.90 eV, 28% of their mean size (0.83 eV without RPBE)", "signs": "agree"}, "mean_of_all_copies_eV": {"rev-vdW-DF2": 5.56, "r²SCAN+rVV10": 6.23, "optB88-vdW": 5.45, "RPBE": 7.04}, "in_rev-vdW-DF2": {"copies_by_their_bonds": {"C to 1 Al; Cu to 3 Al and 2 Cu": 3, "Cu to 3 Al and 2 Cu": 1, "Cu to 2 Al and 1 Cu": 1, "Cu to 2 Al and 2 Cu": 1}, "bonds_to_the_slab_Å": {"Cu–Al": "2.44 to 2.80", "Cu–Cu": "2.42 to 2.74", "C–Al": "2.24 to 2.25"}, "to_the_nearest_other_copy_Å": "2.46 to 3.36", "contacts_of_bonding_length_between_copies": {"Cu–Cu": 2}, "mean_bader_charge_e": -0.7, "work_function_eV": 4.28, "largest_move_of_a_slab_atom_Å": 0.41, "structure_Å": "Cu 10.74 5.67 1.12; C 9.38 7.82 2.39; C 8.58 6.86 3.11; C 9.40 5.85 3.58; C 10.76 6.15 3.23; C 10.75 7.38 2.52; Cu 4.27 5.66 1.19; C 2.77 7.58 2.48; C 1.76 6.64 2.91; C 2.38 5.51 3.43; C 3.79 5.72 3.41; C 4.05 7.00 2.86; Cu -0.93 1.72 1.26; C -1.26 1.31 3.49; C 0.08 0.97 3.15; C 0.73 2.15 2.68; C -0.22 3.22 2.74; C -1.44 2.71 3.23; Cu 6.48 11.01 1.82; C 5.19 10.13 3.45; C 6.48 9.49 3.30; C 7.20 9.73 4.51; C 6.39 10.49 5.37; C 5.16 10.74 4.72; Cu 0.09 10.85 1.85; C 0.76 11.84 3.83; C 1.31 10.54 3.74; C 0.24 9.61 3.70; C -0.98 10.34 3.75; C -0.65 11.73 3.84; Cu 6.37 4.37 1.29; C 6.80 2.09 2.25; C 7.93 1.92 3.10; C 7.85 2.82 4.16; C 6.64 3.55 4.04; C 5.96 3.12 2.88"}}, {"copies": 7, "per_nm²": 4.7, "each_further_copy_eV": {"rev-vdW-DF2": 7.16, "r²SCAN+rVV10": 7.97, "optB88-vdW": 6.97, "RPBE": 9.16, "range": "2.19 eV, 28% of their mean size (1.00 eV without RPBE)", "signs": "agree"}, "mean_of_all_copies_eV": {"rev-vdW-DF2": 5.79, "r²SCAN+rVV10": 6.48, "optB88-vdW": 5.66, "RPBE": 7.34}, "in_rev-vdW-DF2": {"copies_by_their_bonds": {"Cu to 2 Al and 1 Cu": 3, "C to 1 Al; Cu to 3 Al and 2 Cu": 2, "Cu to 3 Al and 2 Cu": 1, "C to 1 Al; Cu to 2 Al and 1 Cu": 1}, "bonds_to_the_slab_Å": {"Cu–Al": "2.44 to 2.73", "Cu–Cu": "2.45 to 2.61", "C–Al": "2.10 to 2.22"}, "to_the_nearest_other_copy_Å": "2.22 to 3.10", "contacts_of_bonding_length_between_copies": {"Cu–Cu": 3, "C–Cu": 1}, "mean_bader_charge_e": -0.6, "work_function_eV": 4.54, "largest_move_of_a_slab_atom_Å": 0.34, "structure_Å": "Cu 4.19 5.78 1.13; C 4.81 6.60 2.97; C 3.55 6.67 3.68; C 3.27 5.38 4.18; C 4.25 4.47 3.70; C 5.24 5.25 2.97; Cu -3.54 9.77 1.12; C -2.72 8.74 2.75; C -3.79 9.36 3.44; C -4.91 8.47 3.46; C -4.54 7.30 2.81; C -3.21 7.45 2.28; Cu 2.96 3.72 2.05; C 1.59 2.47 4.16; C 1.21 1.11 3.93; C 0.45 1.06 2.79; C 0.36 2.38 2.21; C 1.10 3.26 3.12; Cu 9.10 3.35 1.89; C 10.52 3.94 3.50; C 9.42 4.70 3.98; C 8.36 3.82 4.27; C 8.80 2.49 4.00; C 10.15 2.55 3.54; Cu 5.30 2.05 1.24; C 5.68 -0.61 2.34; C 6.53 0.54 2.51; C 5.81 1.53 3.21; C 4.52 0.98 3.52; C 4.44 -0.30 3.02; Cu 6.64 10.05 2.02; C 5.01 9.38 5.18; C 6.12 10.13 5.70; C 6.50 11.08 4.76; C 5.65 10.93 3.60; C 4.70 9.88 3.93; Cu 1.79 6.57 2.06; C 0.49 8.08 3.21; C 0.03 6.71 3.31; C 0.17 6.33 4.69; C 0.73 7.41 5.38; C 0.93 8.48 4.49"}}], "denser_layers": "With 8 copies PET-MAD's relaxations left no such layer: a copy rose out of contact with the slab (37 starts); two copies came within bonding distance (26 starts); a copy broke up (1 start). DFT didn't try that count. So the last row is where the search ended, and a real layer may saturate before or after it.", "whether_the_methods_agree_on_further_copies": {"margin_eV": 0.05, "on_each_member's_sign": {"agree": 7, "disagree": 0}, "on_each_pair's_order": {"agree": 15, "disagree": 5, "too_close_to_tell": 1}}, "run_times": ["a search for a fragment's layers with the learned potential PET-MAD (226 atoms): 14,851 s on 16 vCPUs (Intel Xeon).", "anneals by molecular dynamics, and relaxations with a learned potential, and not DFT, 7 runs (149 to 215 atoms): 127 to 147 s each on one shared H100.", "relaxations with a learned potential, and not DFT, 7 runs (149 to 215 atoms): 2 to 6 s each on one shared H100.", "rev-vdW-DF2 relaxation of a slab in our DFT code, 31 runs (138 to 215 atoms): 83 to 2,691 s each on 16 vCPUs (AMD EPYC, Intel Xeon).", "a run of our DFT code that needed more memory (149 atoms): 714 s on 16 vCPUs (AMD EPYC).", "rev-vdW-DF2 single point on a slab in our DFT code, with a search for lower electronic states, 3 runs (149 to 215 atoms): 375 to 544 s each on 32 vCPUs (AMD EPYC).", "r²SCAN+rVV10 single point on a slab in our DFT code, with a search for lower electronic states, 6 runs (138 to 193 atoms): 311 to 560 s each on 16 vCPUs (AMD EPYC, Intel Xeon).", "optB88-vdW single point on a slab in our DFT code, with a search for lower electronic states, 6 runs (138 to 193 atoms): 124 to 383 s each on 16 vCPUs (AMD EPYC, Intel Xeon).", "RPBE single point on a slab in our DFT code, with a search for lower electronic states, 6 runs (138 to 193 atoms): 83 to 169 s each on 16 vCPUs (AMD EPYC, Intel Xeon).", "rev-vdW-DF2 single point on a slab in our DFT code, with a search for lower electronic states, 6 runs (138 to 193 atoms): 58 to 1,281 s each on 16 vCPUs (AMD EPYC, Intel Xeon).", "r²SCAN+rVV10 single point on a slab in our DFT code, with a search for lower electronic states, 2 runs (204 to 215 atoms): 219 to 736 s each on 32 vCPUs (AMD EPYC, Intel Xeon).", "optB88-vdW single point on a slab in our DFT code, with a search for lower electronic states, 2 runs (204 to 215 atoms): 84 to 143 s each on 32 vCPUs (AMD EPYC).", "RPBE single point on a slab in our DFT code, with a search for lower electronic states, 2 runs (204 to 215 atoms): 54 to 83 s each on 32 vCPUs (AMD EPYC)."]}